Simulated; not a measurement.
{"formula": "C14H9IN2", "space_group": "P-1", "property": "Bader charges", "method": {"name": "r²SCAN+rVV10, with Bader's analysis of the density", "program": "our DFT code", "known_error": "In our tests on over 100 crystals, our DFT code's and VASP's mean charges of an element differed by 0.01 e in the median, and by about 0.3 e at most, in perchlorates, where our DFT code's match a calculation with all the electrons."}, "notes": ["Sites are numbered by element in the order of the structure's list, and are given only where an element's atoms differ by 0.05 e or more.", "A Bader charge is not an oxidation state: in a salt it's usually smaller, and in an alloy it also counts how the atoms share the space.", "Our own script averages the atoms' charges, and gives any maximum of the density on a bond between two like atoms of a non-metal or metalloid to those atoms.", "The values leave out spin–orbit coupling.", "The remaining notes are on the crystal's structure and ground state.", "In a crystal of molecules, the gap in r²SCAN+rVV10 was typically 35 to 45% narrower than by G₀W₀ in our tests."], "structure": {"cell": {"a": 4.047, "b": 11.338, "c": 13.416, "alpha": 71.2, "beta": 90.4, "gamma": 83.82}, "sites": [["C", "2i", 0.0055, 0.3408, 0.377], ["C", "2i", 0.0196, 0.1676, 0.5789], ["C", "2i", 0.1333, 0.7098, 0.4401], ["C", "2i", 0.134, 0.6231, 0.5417], ["C", "2i", 0.1548, 0.2187, 0.3971], ["C", "2i", 0.1638, 0.1321, 0.498], ["C", "2i", 0.198, 0.2435, 0.9726], ["C", "2i", 0.2237, 0.3639, 0.9739], ["C", "2i", 0.2781, 0.0865, 0.8845], ["C", "2i", 0.3154, 0.2088, 0.887], ["C", "2i", 0.3625, 0.4498, 0.8902], ["C", "2i", 0.4057, 0.7443, 0.2841], ["C", "2i", 0.4629, 0.294, 0.8029], ["C", "2i", 0.4818, 0.415, 0.8061], ["H", "2i", 0.0028, 0.5921, 0.7016], ["H", "2i", 0.0337, 0.0996, 0.6577], ["H", "2i", 0.0858, 0.1765, 0.0361], ["H", "2i", 0.1341, 0.3902, 0.0405], ["H", "2i", 0.2505, 0.528, 0.5565], ["H", "2i", 0.2795, 0.0369, 0.5147], ["H", "2i", 0.3785, 0.5446, 0.8905], ["H", "2i", 0.4086, 0.5196, 0.2592], ["H", "2i", 0.4263, 0.8414, 0.2802], ["N", "2i", 0.243, 0.9879, 0.8808], ["N", "2i", 0.274, 0.6677, 0.3613], ["I", "2i", 0.3727, 0.1648, 0.2746]], "relaxed_in": "r²SCAN+rVV10", "starting_structure": "a measured one from the Crystallography Open Database"}, "values": {"mean_charges_e": {"C": 0.13, "H": 0.08, "N": -1.29, "I": 0.13}, "charges_of_unlike_sites_e": {"C1": 0.0, "C2": -0.04, "C3": 0.43, "C4": -0.02, "C5": -0.27, "C6": 0.0, "C7": 0.0, "C8": -0.03, "C9": 0.92, "C10": 0.08, "C11": -0.04, "C12": 0.72, "C13": 0.01, "C14": -0.01, "H1": 0.06, "H2": 0.07, "H3": 0.13, "H4": 0.06, "H5": 0.09, "H6": 0.06, "H7": 0.06, "H8": 0.1, "H9": 0.07}, "mean_basin_volumes_Å3": {"C": 10.6, "H": 6.2, "N": 19.6, "I": 45.0}}, "ground_state": {"method": "r²SCAN+rVV10", "program": "our DFT code", "energy_above_hull_meV_per_atom": 298, "magnetic_order": "none"}, "run_times": {"this_property": ["Our DFT code, r²SCAN+rVV10 single point with Bader charges (52 atoms, 72 k-points): 26 s on 16 vCPUs (AMD EPYC)."]}}